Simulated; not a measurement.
{"formula": "CaH2P4O12", "space_group": "P2_1/c", "property": "Bader charges", "method": {"name": "r²SCAN, with Bader's analysis of the density", "program": "our DFT code", "known_error": "In our tests on over 100 crystals, our DFT code's and VASP's mean charges of an element differed by 0.01 e in the median, and by about 0.3 e at most, in perchlorates, where our DFT code's match a calculation with all the electrons."}, "notes": ["Sites are numbered by element in the order of the structure's list, and are given only where an element's atoms differ by 0.05 e or more.", "A Bader charge is not an oxidation state: in a salt it's usually smaller, and in an alloy it also counts how the atoms share the space.", "Our own script averages the atoms' charges, and gives any maximum of the density on a bond between two like atoms of a non-metal or metalloid to those atoms.", "The remaining notes are on the crystal's structure and ground state.", "The gap in r²SCAN is typically 20 to 30% too narrow, by our tests."], "values": {"mean_charges_e": {"Ca": 1.7, "H": 0.68, "P": 3.88, "O": -1.55}, "charges_of_unlike_sites_e": {"O1": -1.55, "O2": -1.47, "O3": -1.54, "O4": -1.54, "O5": -1.6, "O6": -1.6}, "mean_basin_volumes_Å3": {"Ca": 12.0, "H": 1.2, "P": 2.9, "O": 17.5}}, "structure": {"cell": {"a": 5.71, "b": 9.687, "c": 8.859, "beta": 92.49}, "sites": [["Ca", "2a", 0, 0, 0], ["H", "4e", 0.1937, 0.0434, 0.331], ["P", "4e", 0.288, 0.7126, 0.8022], ["P", "4e", 0.3862, 0.2222, 0.4382], ["O", "4e", 0.1385, 0.6931, 0.3858], ["O", "4e", 0.1776, 0.1286, 0.396], ["O", "4e", 0.1883, 0.5859, 0.7274], ["O", "4e", 0.3276, 0.1314, 0.9565], ["O", "4e", 0.4217, 0.6949, 0.1824], ["O", "4e", 0.4998, 0.6549, 0.9121]], "relaxed_in": "r²SCAN", "starting_structure": "a measured one from the Crystallography Open Database"}, "ground_state": {"method": "r²SCAN", "program": "our DFT code", "energy_above_hull_meV_per_atom": 0, "magnetic_order": "none"}, "notes_on_the_results": {"notes": ["The basins leave out 4% of the cell, where the density is under 0.001 electrons per bohr³."]}, "run_times": {"this_property": ["Our DFT code, r²SCAN single point with Bader charges (38 atoms, 84 k-points): 24 s on 16 vCPUs (AMD EPYC)."]}}